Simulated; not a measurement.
{"formula": "PbCrSbO6", "space_group": "P-31c", "property": "Bader charges", "method": {"name": "r²SCAN+U (U = 1 eV on Cr), with Bader's analysis of the density", "program": "our DFT code", "known_error": "In our tests on over 100 crystals, our DFT code's and VASP's mean charges of an element differed by 0.01 e in the median, and by about 0.3 e at most, in perchlorates, where our DFT code's match a calculation with all the electrons."}, "notes": ["A Bader charge is not an oxidation state: in a salt it's usually smaller, and in an alloy it also counts how the atoms share the space.", "Our own script averages the atoms' charges, and gives any maximum of the density on a bond between two like atoms of a non-metal or metalloid to those atoms.", "The values leave out spin–orbit coupling.", "The remaining notes are on the crystal's structure and ground state.", "In our tests on oxides, the gap in r²SCAN with a U missed measured ones by 0.5 eV on average, and was about as often too wide as too narrow.", "r²SCAN+U can choose the wrong magnetic order, or give one to a crystal that really has none."], "caution": "The crystal's structure or ground state is in some doubt; see the notes after the results.", "structure": {"cell": {"a": 5.164, "c": 9.184}, "sites": [["Pb", "2b", 0, 0, 0], ["Cr", "2c", "1/3", "2/3", 0.25], ["Sb", "2d", "2/3", "1/3", 0.25], ["O", "12i", 0.0011, 0.3558, 0.1339]], "relaxed_in": "r²SCAN+U (U = 1 eV on Cr)", "starting_structure": "a calculated one from the Alexandria database"}, "values": {"mean_charges_e": {"Pb": 2.22, "Cr": 1.91, "Sb": 3.07, "O": -1.2}, "mean_basin_volumes_Å3": {"Pb": 14.1, "Cr": 7.5, "Sb": 8.9, "O": 12.6}}, "ground_state": {"method": "r²SCAN+U", "program": "our DFT code", "energy_above_hull_meV_per_atom": 79, "magnetic_order": "antiferromagnetic"}, "notes_on_the_results": {"notes": ["The remaining notes are on the crystal's structure and ground state.", "The ground state's band edges weren't searched for again with spin–orbit coupling, so its gap with that may be too wide."]}, "run_times": {"this_property": ["Our DFT code, r²SCAN+U single point with Bader charges (36 atoms, 300 k-points, spin-polarised): 72 s on 16 vCPUs (AMD EPYC)."]}}